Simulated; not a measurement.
{"formula": "PuSbO5", "space_group": "C2/c", "property": "orbital make-up of the electronic states", "method": {"name": "r²SCAN+U (U = 1 eV on Pu), with Löwdin's projections of the states", "program": "dft", "known_error": "We haven't tested it with a U on an f shell, and without a U another choice of orbitals often changes a share by 10 to 60% of itself, and typically moves a centre by 0.1 eV, or by 0.3 for an early metal's d and 0.7 for a metal's p."}, "notes": ["The DFT code projects the states on free atoms' orbitals, made orthogonal by Löwdin's method, and our own script averages over energy, so counts and shares are approximate.", "A shell's centre is the mean energy of the middle 80% of its filled states, over all its element's atoms, and its marks are the means around their 10% and 90% points. Its count includes its share of the bonds, so a formally empty shell has one too.", "What a shell has below the lowest energy that is counted, as in the 2s bands of N, O and F, is left out, so its count can be short.", "Energies are from the valence-band top, and states are counted down to −12 eV, or −17 for Sb 5s. A shell may have gaps between its marks, so its centre is a mean and needn't be a level. Weight in a distant band can pull a mark far out, and the centre too.", "The U lowers the filled states of the shell that it acts on and raises the empty ones, so these figures depend on its size.", "In reality the 5f states of Pu are much changed by spin–orbit coupling and by correlation, which are left out, so their figures are only a rough guide.", "The shares of the highest filled and the lowest empty state are means over any states that are degenerate with them. Those within 0.3 eV can differ, since a flatter band nearby can outweigh that state.", "The rest of the states lies in shells that aren't named, such as most elements' outer s, or in no orbital, as between the atoms. Most metals' empty p shells aren't projected on, so their neighbours' counts and shares take in part of that weight.", "The d shell of Pu is wide enough to take in part of the neighbours' states, so its weight in the filled states can be too high.", "These states are calculated without spin–orbit coupling, which would split Sb 5p.", "The remaining notes are on the crystal's structure and ground state.", "With spin–orbit coupling a gap in r²SCAN+U is usually too narrow, so it needn't be nearer the real one than the gap without.", "r²SCAN+U can choose the wrong magnetic order, or give one to a crystal that really has none."], "caution": "The crystal's structure or ground state is in some doubt; see the notes after the results.", "values": {"filled_shells": {"Pu 6d": {"electrons_per_atom": 1.4, "centre_eV": -3.2, "lower_mark_eV": -5.2, "upper_mark_eV": -1.9}, "Pu 5f": {"electrons_per_atom": 4.7, "centre_eV": -1.27, "lower_mark_eV": -3.1, "upper_mark_eV": -0.2}, "Sb 5s": {"electrons_per_atom": 0.7, "centre_eV": -8.17, "lower_mark_eV": -12.7, "upper_mark_eV": -4.9}, "Sb 5p": {"electrons_per_atom": 1.0, "centre_eV": -4.82, "lower_mark_eV": -6.7, "upper_mark_eV": -2.8}, "O 2p": {"electrons_per_atom": 4.8, "centre_eV": -2.49, "lower_mark_eV": -5.3, "upper_mark_eV": -0.8}}, "shares_within_0.3_eV_of_the_valence_band_top_percent": {"Pu 5f": 55, "O 2p": 42, "the rest": 2}, "shares_within_0.3_eV_of_the_conduction_band_bottom_percent": {"Pu 5f": 69, "O 2p": 21, "Sb 5s": 2, "Sb 5p": 1, "Pu 6d": 1, "the rest": 6}, "shares_of_the_highest_filled_state_percent": {"O 2p": 55, "Pu 5f": 43, "the rest": 2}, "shares_of_the_lowest_empty_state_percent": {"Pu 5f": 54, "O 2p": 19, "Sb 5s": 11, "Sb 5p": 2, "Pu 6d": 2, "the rest": 12}}, "structure": {"cell": {"a": 8.74, "b": 6.455, "c": 7.609, "beta": 115.37}, "sites": [["Pu", "4e", 0, 0.4638, 0.25], ["Sb", "4a", 0, 0, 0], ["O", "4e", 0, 0.0804, 0.25], ["O", "8f", 0.0131, 0.2955, 0.9743], ["O", "8f", 0.2437, 0.4706, 0.3687]], "relaxed_in": "r²SCAN+U (U = 1 eV on Pu)", "starting_structure": "a guess, made by putting other elements into another crystal's structure, and relaxing or resizing it with learned potentials"}, "ground_state": {"method": "r²SCAN+U", "program": "dft", "energy_above_hull_meV_per_atom": 10, "magnetic_order": "antiferromagnetic"}, "notes_on_the_results": {"notes": ["The remaining notes are on the crystal's structure and ground state.", "The ground state's moments on plutonium are the spins alone, without the orbital moments that spin–orbit coupling brings. The real moments on plutonium, and their order, may be quite different, or they may vanish.", "An order of the f orbitals strains the crystal by up to 0.2% and shifts atoms by up to 0.03 Å, which is averaged out in the structure that is given.", "The electrons with a U may settle in several states, and this is the lowest that a search found in this cell."]}, "run_times": {"this_property": ["r²SCAN+U single point with density of states (14 atoms, 100 k-points, 968-point k-mesh for the density of states, spin-polarised): 5.9 min on 16 vCPUs (Intel Xeon)."]}}